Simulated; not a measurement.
{"formula": "Y6Cu2N", "space_group": "P2_1/c", "property": "relaxed structure and formation energy", "method": {"name": "r²SCAN", "program": "dft", "known_error": "On alloys and other crystals with few anions or none in our tests, it missed measured formation enthalpies by 0.05 eV per atom and volumes by 1.5% on average. Its competing phases and elements may have used any of our builds. Put on one zero, their energies agreed within 0.13 meV per atom in nine of ten, but about one magnetic run in fifty ended in another state."}, "notes": ["A learned potential took the relaxation's first steps, and DFT finished it. No distortion of lower symmetry was looked for, except any that an order of spins or orbitals brings, so the crystal may be unstable against one.", "The hull is built from a list of measured and predicted phases of these elements, in the same method. Most of those were relaxed by a learned potential and then loosely by DFT, which in a few left the potential's cell as it was.", "In our tests the cohesive energies of 22 transition metals missed by 0.4 eV per atom on average, and a compound carries its elements' errors in proportion.", "The states at the Fermi level are averaged over about 0.1 eV.", "A label such as Y1 counts that element's sites, in the structure's order.", "The formation energy is relative to hcp Y (ferromagnetic in r²SCAN, unlike the real metal; the moments lower that metal by about 40 meV per Y atom), fcc Cu and N₂ molecules.", "Our list of phases has no other structure of this formula, so none was compared."], "structure": {"cell": {"a": 6.482, "b": 6.853, "c": 11.541, "beta": 123.48}, "sites": [["Y", "4e", 0.1217, 0.0259, 0.2408], ["Y", "4e", 0.2518, 0.7104, 0.0591], ["Y", "4e", 0.352, 0.1991, 0.0594], ["Cu", "4e", 0.2882, 0.0691, 0.7517], ["N", "2a", 0, 0, 0]], "relaxed_in": "r²SCAN", "before_relaxation": {"source": "a calculated one from the Alexandria database", "space_group": "P2_1/c", "cell": {"a": 6.485, "b": 6.895, "c": 11.526, "beta": 123.49}, "sites": [["Y", "4e", 0.1234, 0.027, 0.2419], ["Y", "4e", 0.2447, 0.7063, 0.0577], ["Y", "4e", 0.3561, 0.1941, 0.0577], ["Cu", "4e", 0.2897, 0.0759, 0.7512], ["N", "2a", 0, 0, 0]]}}, "values": {"formation_energy_eV_per_atom": -0.523, "energy_above_hull_meV_per_atom": 20, "cohesive_energy_eV_per_atom": 4.67, "band_gap_eV": 0.0, "states_at_fermi_level_per_eV_per_atom": 0.88, "unenhanced_sommerfeld_coefficient_mJ_per_K2_per_mol_of_atoms": 2.08, "density_g_per_cm3": 5.24, "volume_Å3_per_atom": 23.75, "magnetic_order": "none", "dimensions_of_bonding": 3, "is_polar": false, "nearest_neighbours_Å": {"Y–N": 2.41, "Y–Cu": 2.78}, "neighbours": {"Y1": "1 N at 2.44 Å, 2 Cu at 2.78 and 2.96 Å and 8 Y at 3.39 to 3.66 Å", "Y2": "1 N at 2.42 Å, 3 Cu (1 at 2.84, 1 at 2.96 and 1 at 3.49 Å) and 9 Y at 3.41 to 3.68 Å", "Y3": "1 N at 2.41 Å, 3 Cu (1 at 2.82, 1 at 2.94 and 1 at 3.46 Å) and 9 Y at 3.39 to 3.68 Å", "Cu": "8 Y (6 at 2.78 to 2.96 and 2 at 3.46 to 3.49 Å)", "N": "6 Y (2 at 2.41, 2 at 2.42 and 2 at 2.44 Å) [NY₆ octahedron]"}, "lowest_mixture_of_other_formulas": [{"formula": "YCu", "space_group": "Pnma", "share_of_atoms": 0.444, "formation_energy_eV_per_atom": -0.242, "structure_is_from": "the Materials Project"}, {"formula": "Y", "share_of_atoms": 0.333}, {"formula": "YN", "space_group": "Fm-3m", "share_of_atoms": 0.222, "formation_energy_eV_per_atom": -1.959, "structure_is_from": "the Materials Project"}], "energy_above_that_mixture_meV_per_atom": 20}, "notes_on_the_results": {"notes": ["No lower state came from starting with parallel or opposed spins. The first, coarse run had moments, which died in the relaxation."]}, "run_times": {"relaxation_and_ground_state": ["The learned potential PET-MAD, first guess at the structure, which DFT may not use (18 atoms): 13 s on 4 vCPUs (Intel Xeon).", "r²SCAN single point (18 atoms, 24 k-points, spin-polarised): 63 s on 4 vCPUs (AMD EPYC).", "r²SCAN single point, 11 runs (18 atoms): from 8 s (72 k-points, light settings) to 58 s (72 k-points, spin-polarised, light settings) on 16 vCPUs (AMD EPYC), summing to 5.2 min.", "r²SCAN relaxation (18 atoms, 96 k-points, spin-polarised, 6 steps): 2.4 min on 16 vCPUs (AMD EPYC).", "r²SCAN single point with band energies (18 atoms, 96 k-points, bands at 180 k-points): 30 s on 16 vCPUs (AMD EPYC).", "Together these used 2.2 vCPU-hours."]}}